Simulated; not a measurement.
{"material": "amorphous SiO₂/largely crystalline HfO₂ with an oxide layer of 75% V and 25% Sr", "family": "dipole layers between amorphous silica and largely crystalline hafnia", "design": {"dopant": "V", "codopant": "Sr", "share": 25}, "added_cations_1e14_per_cm2": {"Sr": 1.81, "V": 5.44}, "method": "Learned potentials made this structure. NEP89 quenched the two films, and PET-MAD relaxed them, and then, with every mass set to 25 u, melted the middle of the stack at 5000 K, held it at 3200 K for 4.5 ps, cooled it to 1400 K in 9 ps and then to 100 K, and relaxed it. r²SCAN at 500 eV (PAW, Γ point, dipole correction) then relaxed it for up to 12 steps, towards 0.12 eV/Å. Atoms tagged 0 stayed where the potentials put them, and those tagged 2 moved as one body. The undoped stacks' and crystalline oxides' values were calculated beforehand in the DFT code, with the same PAW files. A threshold shift is the vacuum step of a blank, which is the same stack with a layer of HfO₂, less this stack's.", "check_against_measurements": "This method missed its check: for six elements, differences between mean shifts were 0.32 V off, where 0.25 was allowed and predicting no change gives 0.44. That supports a large change's direction, and not its size. The other quantities are unchecked. Measured with Sr alone, in other stacks: the most negative of five caps of unknown dose (Kirsch et al., Applied Physics Letters, 2008), whose shifts were 0.25 to 0.6 V in size (Sivasubramani et al., VLSI Symposium 2007). No measured shift was compared for V.", "limits": "There is no silicon channel, gate metal or fixed charge, and the layer was put at the interface by hand. The potentials have no explicit long-range electrostatics. PET-MAD's energies favour large dipoles more than r²SCAN's do, so it probably exaggerates differences between layers. The slab's free faces can set its gap. The melt's height is fixed by an assumed volume for each oxide, which the added thickness mostly repeats.", "note": "This is one small glass. Its step scatters from glass to glass by 0.6 to 1.2 V, depending on the layer, so only the mean of many is a prediction. A state's shares are as the DFT code divides it among the atoms, and another division would give other shares.", "zero_of_the_shifts": "The blank only adds HfO₂ to HfO₂, which should shift nothing, yet its vacuum step lies 0.26 ± 0.05 V from that of the stack with no layer, for an unknown cause. So the zero of these shifts is unsure by about that much, and those from the blank were mostly more negative than the measured ones.", "threshold_shift_of_all_cells_V": {"mean": -0.378, "standard_error": 0.071, "cells": 126, "mean_from_the_stack_with_no_layer": -0.111}, "r2SCAN": {"vacuum_step_hafnia_less_silica_eV": -1.764, "slab_gap_eV": 2.395, "highest_filled_state_shares": {"Si": 0.02, "O": 0.95, "Hf": 0.01, "V": 0.01, "Sr": 0.01}, "lowest_empty_state_shares": {"Si": 0.0, "O": 0.27, "Hf": 0.03, "V": 0.7, "Sr": 0.0}, "threshold_shift_V": 0.237, "largest_force_left_eV_per_angstrom": 0.161, "dopants": {"Sr": {"effective_coordination_number": 5.07, "oxygen_bond_angstrom": 2.587, "share_of_its_oxygens_on_Si": 0.1, "share_of_its_oxygens_on_Hf": 0.3}, "V": {"effective_coordination_number": 4.04, "oxygen_bond_angstrom": 1.745, "share_of_its_oxygens_on_Si": 0.04, "share_of_its_oxygens_on_Hf": 0.72}}, "Si_O_Si_bridges": 46, "oxygens_on_one_Si": 4, "O_O_bonds": 0}, "structure_from_the_learned_potentials": {"cell_angstrom": [10.5, 10.5, 30.0], "elements": "Si O O O O O O O O O Si O Si O O Si Si Si O O O O Si O O O O O Si O O Si O O O Si Si O O O O O O O O Si O Si O O Si Si Si O Si Si Si Si O O Si O O Si O O O Si O O Si O O O Hf Hf Hf O O Hf Hf O O O O Hf O O O Hf O O Hf O O O Hf O O Hf Hf Hf O Hf O O O O Hf O Hf O O O Hf Hf O O O O Hf O Hf O Hf O O O O Hf O O O O O O O Hf O O O O Hf Hf O O V V O O O Sr O O O O V O O V V O O O O O O V Sr", "tags": "1011111110001011000010010010010011111100010010001011111110001100110001112112111111112222111212121212212112212222211121222121221212221121112112221111111111111111111111111", "positions_angstrom": [[6.605, 4.411, 11.933], [1.604, 3.578, 8.696], [8.783, 1.609, 9.872], [0.461, 2.802, 10.768], [7.589, 5.671, 12.206], [8.062, 9.616, 9.799], [7.268, 0.515, 11.861], [5.637, 4.864, 10.662], [5.476, 9.558, 10.662], [5.848, 6.997, 9.059], [1.526, 3.075, 7.163], [8.261, 9.441, 5.432], [8.311, 1.7, 11.446], [1.726, 1.472, 7.098], [9.711, 7.262, 12.167], [0.491, 7.468, 13.152], [8.939, 3.014, 6.078], [4.393, 4.19, 7.105], [9.164, 0.213, 7.555], [5.529, 4.785, 6.047], [3.965, 1.238, 10.14], [5.599, 0.946, 6.261], [9.341, 0.075, 5.938], [9.128, 0.604, 18.956], [7.541, 5.536, 7.617], [2.897, 3.779, 6.5], [4.529, 1.866, 12.539], [0.413, 10.182, 5.676], [8.28, 0.438, 8.876], [1.816, 7.559, 12.198], [4.138, 5.215, 8.338], [7.196, 8.347, 6.064], [1.25, 5.37, 10.677], [7.347, 8.266, 11.886], [0.553, 0.018, 10.224], [0.55, 1.271, 11.313], [1.448, 9.326, 9.533], [5.078, 2.014, 15.076], [1.435, 9.415, 7.916], [3.192, 10.084, 6.028], [8.231, 4.339, 5.375], [9.698, 1.267, 12.228], [5.116, 2.912, 7.801], [6.744, 0.899, 8.591], [8.322, 6.753, 9.888], [7.1, 5.345, 6.057], [7.702, 2.66, 7.102], [7.386, 6.855, 8.56], [2.924, 9.402, 10.182], [7.171, 6.848, 5.377], [1.572, 3.848, 10.27], [4.802, 5.886, 9.672], [3.362, 1.944, 11.457], [7.587, 3.127, 11.64], [4.273, 10.194, 9.827], [8.267, 6.971, 11.517], [7.028, 9.614, 11.072], [1.708, 10.411, 6.659], [7.702, 8.119, 7.594], [9.097, 1.572, 5.287], [4.678, 2.903, 13.795], [5.754, 4.036, 13.264], [4.488, 10.1, 8.257], [6.295, 1.896, 7.399], [1.075, 7.769, 9.766], [2.012, 1.197, 12.042], [5.653, 8.899, 6.082], [4.717, 10.113, 6.648], [10.487, 3.394, 6.589], [2.98, 3.445, 10.966], [1.974, 6.829, 10.754], [3.558, 6.606, 10.427], [4.711, 5.908, 24.713], [0.355, 9.464, 17.062], [2.024, 4.901, 14.797], [6.15, 9.411, 23.186], [10.342, 2.227, 19.355], [3.199, 3.595, 13.906], [6.423, 9.277, 20.837], [2.618, 0.582, 20.558], [10.438, 5.958, 19.352], [1.182, 9.456, 20.998], [6.459, 2.538, 21.111], [6.434, 5.913, 21.082], [2.269, 5.91, 24.662], [0.899, 2.41, 23.181], [9.962, 9.41, 24.713], [5.035, 0.661, 22.895], [3.675, 5.948, 20.852], [2.729, 7.798, 20.653], [8.99, 9.318, 20.694], [10.284, 7.66, 22.898], [5.182, 5.878, 19.426], [5.036, 7.659, 22.9], [9.456, 4.116, 19.331], [10.285, 4.161, 22.897], [0.018, 9.398, 19.2], [2.269, 2.41, 24.654], [9.434, 5.525, 17.111], [8.815, 4.158, 24.29], [6.152, 2.41, 23.191], [7.888, 4.112, 20.655], [9.962, 5.909, 24.713], [7.822, 7.633, 20.515], [1.127, 5.751, 21.05], [5.035, 4.158, 22.899], [2.311, 0.657, 22.699], [8.991, 6.014, 20.802], [0.9, 5.91, 23.187], [2.269, 9.413, 24.66], [3.563, 4.157, 24.287], [7.52, 2.412, 24.669], [7.563, 4.155, 22.706], [8.576, 8.448, 15.988], [2.562, 4.188, 20.649], [7.998, 6.938, 17.091], [7.563, 0.665, 22.706], [3.851, 2.28, 20.482], [7.562, 7.659, 22.705], [4.71, 9.409, 24.71], [3.563, 0.658, 24.285], [8.935, 2.277, 20.872], [6.149, 5.908, 23.189], [5.03, 2.193, 17.843], [3.564, 7.658, 24.288], [7.52, 9.413, 24.66], [9.25, 7.667, 18.763], [2.313, 4.161, 22.701], [8.205, 3.3, 15.936], [8.814, 7.659, 24.289], [9.963, 2.408, 24.71], [10.284, 0.659, 22.895], [6.109, 9.34, 17.96], [0.269, 3.842, 15.082], [4.71, 2.407, 24.713], [1.49, 4.471, 18.891], [6.433, 4.044, 19.168], [7.811, 0.574, 20.599], [7.52, 5.911, 24.662], [1.238, 0.659, 19.064], [3.948, 4.226, 19.096], [2.312, 7.659, 22.704], [0.9, 9.41, 23.185], [8.815, 0.659, 24.29], [2.822, 3.518, 16.551], [0.755, 6.152, 14.012], [5.331, 2.554, 19.422], [2.777, 4.785, 17.603], [1.294, 7.644, 19.208], [4.248, 5.984, 17.472], [1.25, 2.488, 20.957], [3.279, 0.956, 16.452], [9.302, 0.404, 15.373], [6.378, 6.683, 15.94], [10.417, 2.641, 17.374], [4.447, 7.84, 19.378], [5.164, 9.546, 19.264], [0.288, 8.768, 14.136], [3.724, 6.172, 14.794], [9.69, 3.829, 16.379], [4.641, 6.972, 15.961], [6.896, 6.853, 18.779], [3.796, 10.49, 18.747], [1.81, 5.826, 16.711], [3.739, 9.512, 21.046], [4.227, 8.546, 16.02], [6.182, 0.869, 19.447], [9.952, 9.429, 15.606], [7.057, 1.224, 16.286]]}, "structure_after_r2SCAN": {"cell_angstrom": [10.5, 10.5, 30.0], "elements": "Si O O O O O O O O O Si O Si O O Si Si Si O O O O Si O O O O O Si O O Si O O O Si Si O O O O O O O O Si O Si O O Si Si Si O Si Si Si Si O O Si O O Si O O O Si O O Si O O O Hf Hf Hf O O Hf Hf O O O O Hf O O O Hf O O Hf O O O Hf O O Hf Hf Hf O Hf O O O O Hf O Hf O O O Hf Hf O O O O Hf O Hf O Hf O O O O Hf O O O O O O O Hf O O O O Hf Hf O O V V O O O Sr O O O O V O O V V O O O O O O V Sr", "tags": "1011111110001011000010010010010011111100010010001011111110001100110001112112111111112222111212121212212112212222211121222121221212221121112112221111111111111111111111111", "positions_angstrom": [[6.624, 4.384, 11.901], [1.604, 3.578, 8.696], [8.811, 1.595, 9.867], [0.498, 2.756, 10.766], [7.563, 5.667, 12.205], [8.072, 9.61, 9.791], [7.287, 0.511, 11.844], [5.66, 4.83, 10.628], [5.493, 9.532, 10.664], [5.848, 6.997, 9.059], [1.526, 3.075, 7.163], [8.261, 9.441, 5.432], [8.34, 1.687, 11.438], [1.726, 1.472, 7.098], [9.712, 7.174, 12.161], [0.493, 7.262, 13.146], [8.939, 3.014, 6.078], [4.393, 4.19, 7.105], [9.164, 0.213, 7.555], [5.529, 4.785, 6.047], [3.978, 1.203, 10.175], [5.599, 0.946, 6.261], [9.341, 0.075, 5.938], [8.766, 0.513, 18.964], [7.541, 5.536, 7.617], [2.897, 3.779, 6.5], [4.541, 1.774, 12.595], [0.413, 10.182, 5.676], [8.28, 0.438, 8.876], [1.811, 7.505, 12.216], [4.138, 5.215, 8.338], [7.196, 8.347, 6.064], [1.29, 5.33, 10.683], [7.383, 8.268, 11.891], [0.569, -0.033, 10.242], [0.569, 1.228, 11.313], [1.467, 9.291, 9.529], [5.329, 1.958, 15.091], [1.435, 9.415, 7.916], [3.192, 10.084, 6.028], [8.231, 4.339, 5.375], [9.717, 1.244, 12.229], [5.116, 2.912, 7.801], [6.744, 0.899, 8.591], [8.322, 6.745, 9.886], [7.1, 5.345, 6.057], [7.702, 2.66, 7.102], [7.386, 6.855, 8.56], [2.945, 9.361, 10.177], [7.171, 6.848, 5.377], [1.606, 3.808, 10.276], [4.818, 5.87, 9.667], [3.381, 1.891, 11.502], [7.632, 3.125, 11.614], [4.288, 10.166, 9.828], [8.261, 6.949, 11.512], [7.046, 9.605, 11.065], [1.708, 10.411, 6.659], [7.702, 8.119, 7.594], [9.097, 1.572, 5.287], [4.806, 2.811, 13.832], [5.776, 3.985, 13.221], [4.488, 10.1, 8.257], [6.295, 1.896, 7.399], [1.107, 7.731, 9.768], [2.021, 1.148, 12.058], [5.653, 8.899, 6.082], [4.717, 10.113, 6.648], [10.487, 3.394, 6.589], [2.996, 3.397, 11.014], [2.0, 6.793, 10.761], [3.588, 6.58, 10.453], [4.492, 5.896, 24.781], [0.194, 9.313, 17.156], [2.034, 4.729, 14.806], [5.931, 9.399, 23.254], [9.997, 2.164, 19.386], [3.322, 3.461, 14.046], [6.229, 9.182, 20.949], [2.34, 0.592, 20.618], [10.285, 5.93, 19.477], [0.971, 9.417, 21.059], [6.149, 2.73, 21.146], [6.237, 5.927, 21.15], [2.05, 5.898, 24.73], [0.68, 2.398, 23.249], [9.743, 9.398, 24.781], [4.816, 0.649, 22.963], [3.459, 5.907, 20.864], [2.55, 7.788, 20.729], [8.798, 9.276, 20.772], [10.065, 7.648, 22.966], [5.004, 5.882, 19.484], [4.817, 7.647, 22.968], [9.332, 4.12, 19.47], [10.066, 4.149, 22.965], [-0.185, 9.332, 19.265], [2.05, 2.398, 24.722], [9.224, 5.464, 17.094], [8.597, 4.146, 24.358], [5.934, 2.398, 23.259], [7.701, 4.161, 20.721], [9.743, 5.897, 24.781], [7.61, 7.603, 20.587], [0.931, 5.73, 21.128], [4.816, 4.147, 22.967], [2.092, 0.646, 22.767], [8.799, 6.012, 20.902], [0.682, 5.899, 23.255], [2.05, 9.402, 24.728], [3.344, 4.146, 24.355], [7.301, 2.401, 24.737], [7.344, 4.143, 22.774], [8.42, 8.415, 16.056], [2.378, 4.112, 20.715], [7.836, 6.914, 17.167], [7.344, 0.653, 22.774], [3.545, 2.281, 20.572], [7.343, 7.648, 22.773], [4.491, 9.397, 24.778], [3.344, 0.646, 24.353], [8.606, 2.216, 20.869], [5.931, 5.897, 23.257], [5.296, 2.111, 17.999], [3.345, 7.646, 24.356], [7.301, 9.401, 24.728], [9.073, 7.597, 18.832], [2.094, 4.149, 22.769], [8.136, 3.488, 15.45], [8.596, 7.647, 24.357], [9.745, 2.396, 24.778], [10.065, 0.647, 22.963], [5.823, 9.603, 18.064], [0.355, 3.664, 15.268], [4.492, 2.395, 24.781], [1.353, 4.428, 18.928], [6.324, 4.146, 19.198], [7.558, 0.445, 20.657], [7.301, 5.899, 24.73], [0.887, 0.642, 19.157], [3.861, 4.125, 19.177], [2.094, 7.647, 22.772], [0.681, 9.398, 23.253], [8.597, 0.647, 24.358], [2.847, 3.38, 16.698], [0.786, 5.844, 13.827], [5.144, 2.622, 19.56], [2.647, 4.692, 17.654], [1.124, 7.617, 19.279], [4.061, 5.964, 17.551], [0.965, 2.479, 21.017], [3.743, 0.703, 16.462], [9.398, 0.246, 15.276], [6.216, 6.658, 16.016], [9.6, 2.56, 17.403], [4.252, 7.859, 19.461], [4.867, 9.618, 19.392], [0.262, 8.421, 14.287], [3.607, 6.148, 14.846], [9.491, 3.854, 16.259], [4.493, 6.939, 16.04], [6.678, 6.933, 18.822], [3.478, 10.534, 18.841], [1.696, 5.668, 16.677], [3.512, 9.534, 21.116], [4.105, 8.526, 16.108], [5.683, 0.795, 19.982], [9.899, 9.244, 15.648], [7.413, 1.352, 16.394]]}, "run_times": ["melt and quench of 2 cells with the learned potential PET-MAD, 64 runs (169 atoms): 2,301 to 7,429 s each on 4 vCPUs (AMD EPYC, Intel Xeon).", "r²SCAN relaxation, 128 runs (169 atoms): 111 to 795 s each on 16 vCPUs (AMD EPYC, Intel Xeon).", "HSE06 single point, 4 runs (169 atoms): 723 to 1,147 s each on 16 vCPUs (AMD EPYC, Intel Xeon)."]}